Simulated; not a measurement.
{"formula": "GaTaO4", "space_group": "P2/c", "property": "electronic permittivity and Born charges", "method": {"name": "HSE06 perturbation theory, with the ions held, on the structure from r²SCAN", "program": "dft", "known_error": "In our tests of HSE06 on 19 crystals without moments, the electronic permittivity was typically 2% from the measured one, and at worst 35% too low."}, "notes": ["The indices and the reflectance, at normal incidence, hold well below the gap and above the vibrations, and the polarisability is by Clausius and Mossotti's relation. A single permittivity is a mean over directions, and the single index and the reflectance follow from the mean electronic permittivity. The principal indices are listed lowest first, and the birefringence is their spread.", "Tensors have x along a and y in the plane of a and b, and a Born tensor is that of the atom at its site's listed position, with a row for each direction of the field. An element's sites are numbered in the structure's order.", "The structure's stability wasn't tested in HSE06.", "The values leave out spin–orbit coupling.", "The remaining notes are on the crystal's structure and ground state.", "In a wide-gap oxide of Ti, V, Nb, Ta, Mo or W, the gap in r²SCAN is typically 0 to 15% below the measured edge of absorption, by our tests."], "structure": {"cell": {"a": 4.595, "b": 5.574, "c": 4.966, "beta": 90.53}, "sites": [["Ga", "2e", 0, 0.1617, 0.25], ["Ta", "2f", 0.5, 0.6797, 0.25], ["O", "4g", 0.229, 0.1139, 0.9207], ["O", "4g", 0.2718, 0.386, 0.4194]], "relaxed_in": "r²SCAN", "starting_structure": "a calculated one from the Materials Cloud three-dimensional crystals database, as copied in the data set Massive Atomic Diversity"}, "values": {"electronic_permittivity": 4.36, "refractive_index": 2.09, "principal_refractive_indices": [2.055, 2.056, 2.153], "birefringence": 0.098, "reflectance_below_the_gap": 0.124, "electronic_polarisability_Å3_per_formula_unit": 8.02, "electronic_permittivity_tensor": [[4.26, 0, -0.11], [0, 4.22, 0], [-0.11, 0, 4.6]], "born_charges_e": [{"site": "Ga", "mean": 3.9, "tensor": [[4.35, 0, 0.07], [0, 3.7, 0], [-0.02, 0, 3.64]]}, {"site": "Ta", "mean": 6.13, "tensor": [[5.41, 0, -0.42], [0, 5.93, 0], [-0.35, 0, 7.06]]}, {"site": "O1", "mean": -2.5, "tensor": [[-2.7, -1.1, 0.82], [-1.19, -2.54, 0.55], [0.89, 0.44, -2.25]]}, {"site": "O2", "mean": -2.52, "tensor": [[-2.18, -0.58, -0.65], [-0.56, -2.27, 0.45], [-0.7, 0.62, -3.1]]}]}, "ground_state": {"method": "r²SCAN", "program": "dft", "energy_above_hull_meV_per_atom": 0, "magnetic_order": "none"}, "run_times": {"this_property": ["HSE06 single point (12 atoms, 24 k-points): 11 s on 16 vCPUs (AMD EPYC).", "HSE06 DFPT permittivity and Born charges with their ground state (12 atoms, 24 k-points, 32-point k-mesh for the field's response in a reduced basis, 3×3×3 k-mesh for the exact exchange in that response): 26 min on 16 vCPUs (AMD EPYC).", "Together these used 6.9 vCPU-hours."]}}